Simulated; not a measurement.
{"formula": "CrCoAs2", "space_group": "P-3m1", "property": "optical response and colour of a metal", "method": {"name": "r²SCAN", "program": "dft", "known_error": "In our tests on 21 metals, its reflectance near 633 nm missed the measured one by 4 percentage points in the median, but by 19 to 28 in copper, TiN and AuAl₂, and in an earlier test by 38 in VN."}, "notes": ["The spectrum is that of independent particles, without local fields or spin–orbit coupling. The free electrons' damping isn't calculated, but taken as 0.1 eV. The transitions between bands are smeared by 0.1 eV, and their lifetimes, which would smooth peaks and dips, are left out.", "A reflectance is a flat surface's at normal incidence, and the colour is that of its mirror reflection in daylight. They and ε are means over polarisations. The film is free-standing and has that mean ε, and the sunlight is AM1.5G. The sphere is far smaller than the wavelength, and a value for a range is a mean over photon energy. The dip is the lowest clear local minimum from 390 to 750 nm, and its place is only rough.", "These are the figures of the magnetic order that is given, and can change much with that order. The plasma energy and colour can be far off if the moments are false.", "The lowest plasmon is taken as the first energy at which ε₁ rises through zero with an ε₂ under 2, or under 5 if that zero is sharp. The strongest peak of energy loss can lie far higher. Over 8 eV ε₁ often grazes zero, so the plasmon can be many eV wide, and another zero could have counted. Its energy hasn't been tested against measurement.", "The remaining notes are on the crystal's structure and ground state.", "r²SCAN puts the magnetic metals Cr, Fe and Co too low in energy beside many of their compounds, so one that has been made can seem unstable, most of all where that element is among its competing phases.", "r²SCAN can give a metal moments that are too large, or that the real one lacks, and can choose the wrong order."], "values": {"unscreened_plasma_energy_of_free_electrons_eV": 4.7, "least_unscreened_plasma_energy_over_polarisations_eV": 4.2, "polarisation_of_plasmon_and_onset": "across c", "lowest_plasmon_eV": 19.94, "interband_onset_eV": null, "reflectance_percent": {"450 nm": 40, "550 nm": 44, "633 nm": 45, "650 nm": 44}, "permittivity_at_633_nm": {"ε1": 4.5, "ε2": 15}, "dip_in_reflectance": {"wavelength_nm": 400, "reflectance_percent": 38}, "interband_ε2": {"0.5 eV": 26, "0.75 eV": 24, "1 eV": 21, "1.25 eV": 18, "1.5 eV": 16, "2 eV": 15, "3 eV": 11, "5 eV": 12}, "colour_CIELAB": {"L*": 72, "a*": 0, "b*": 4, "C*": 4}, "sunlight_absorbed_by_an_opaque_piece_percent": 49, "daylight_through_a_10_nm_film_percent": 32, "width_of_hyperbolic_range_eV": 0.0, "absorption_of_a_small_sphere_in_water_um2_per_um3": {"400 to 700 nm": 15, "700 to 1350 nm": 7.8}, "mean_interband_ε2_from_800_to_2500_nm": 21}, "structure": {"cell": {"a": 3.652, "c": 5.22}, "sites": [["Cr", "1a", 0, 0, 0], ["Co", "1b", 0, 0, 0.5], ["As", "2d", "1/3", "2/3", 0.2765]], "relaxed_in": "r²SCAN", "starting_structure": "a calculated one from the Open Quantum Materials Database"}, "ground_state": {"method": "r²SCAN", "program": "dft", "energy_above_hull_meV_per_atom": 14, "magnetic_order": "ferromagnetic"}, "notes_on_the_results": {"notes": ["The free electrons' plasma energy is 4.70 eV (4.9 across c and 4.2 along c). The plasmon is given for light polarised across c, where the crystal conducts best. That polarisation's ε₁ first rises through zero at 1.66 eV, but with an ε₂ of 14 that is too damped to count as a plasmon. The lowest zero that is sharp, or has little loss, is the plasmon at 19.94 eV.", "Up to 8 eV, the mean ε₂ of the transitions between bands has a local peak of 15 at 3.9 eV. For light polarised across c, the ε₂ of the transitions between bands is already over 1 at 0.3 eV, the lowest energy that is looked at, so no onset is given. A clear window, in which it stays under 1 just above the plasmon, is looked for only where the plasmon lies under 5 eV.", "The absorption of a small sphere of it in water has no strong, clear peak between 0.5 and 5 eV, but rises to 43 μm² per μm³ by 5 eV. The sphere's plasmon needs ε₁ near −3.5 and a small ε₂.", "From 1.02 eV to 1.66 eV, ε₁ is negative for one polarisation and positive for another, and that is the widest of several such stretches. But to count as hyperbolic it has to be larger in size than ε₂ in both, and no such range is 0.05 eV wide. Within that stretch it comes nearest at 1.20 eV, where ε is −5.5 + 20i across c and 4.7 + 19i along c.", "The remaining notes are on the crystal's structure and ground state.", "The crystal's relaxation began in space group P2_1/m with 8 atoms in the primitive cell, and ended within 0.03 Å of the higher symmetry of space group P-3m1."]}, "run_times": {"this_property": ["r²SCAN single point with independent-particle optics (4 atoms, 3,456 k-points, 864-point k-mesh for the optics, 64 bands, k·p interpolation between the k-points, spin-polarised): 69 s on 16 vCPUs (Intel Xeon)."]}}